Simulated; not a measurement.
{"film": "RuSi", "face": "CsCl-type RuSi(110)", "precursor": "Ru(C6H6)(chd)", "co_reactants": ["SiH3CH3"], "abbreviations": {"chd": "1,3-cyclohexadiene, C6H8", "C6H6": "benzene, C6H6"}, "about": "A calculated cycle of thermal atomic layer deposition (ALD), in growth on one face of the film itself, so it says nothing of nucleation on another material. Its values are calculated, and use a measurement only where they say so. The precursor and the process may never have been tried, and volatility wasn't calculated. * marks an adsorbed species, (g) a gas and (s) a solid. Formulas show which atoms are joined, and no multiple bonds.", "caveat": "In rev-vdW-DF2's tests of this slab with Cl, CO and an adatom, a finer k-mesh than the energies' moved an energy of adsorption by up to 0.03 eV (1.5%), a wider cell (where the site was the same) by 0.02 eV (1.1%), and more held layers by 0.04 eV (2.2%), where the percentages are of those energies' mean size. The film is taken to be this form of the crystal, though it may grow in another, or be amorphous.", "series": ["Thermal ALD on CsCl-type RuSi(110) with SiH3CH3, in which the metal's precursor changes", "Thermal ALD on CsCl-type RuSi(110) from Ru(C6H6)(chd), in which the co-reactant changes", "Thermal ALD from Ru(C6H6)(chd) and SiH3CH3, in which the film or its face changes"], "conditions": "Ru(C6H6)(chd) at 10 Pa for 2 s, then SiH3CH3 at 100 Pa for 10 s, each followed by 5 s in vacuum.", "method": {"slab": "The slab was cut from the crystal at rev-vdW-DF2's lattice (a = 2.931 Å), and is 6.3 Å thick, with its lowest 50% of atoms held and Ru and Si outermost. In rev-vdW-DF2 it had the lowest surface energy of 8 endings of 5 low-index faces that aren't polar, each in its smallest cell, at chemical potentials midway between those of the film's equilibria with its two neighbouring solids.", "dft": "Plane-wave PAW DFT in our DFT code. Each adsorbed fragment and each step was calculated alone on a slab about 11 to 14 Å wide. Learned potentials proposed poses and paths, and rev-vdW-DF2 gave the structures and the adsorbates' harmonic vibrations. r²SCAN+rVV10, optB88-vdW and RPBE are single points on those. optB88-vdW is close kin to rev-vdW-DF2, so their agreement shows little. RPBE has no dispersion, and can leave a molecule unbound on those structures, which acts as a false barrier to its landing, so its kinetics means little for bulky precursors.", "network": "The steps were listed by rule: the loss of each ligand, the scissions of small fragments, chosen transfers of H and of ligands, and the ways to volatile products. A step outside that list may be faster. A metal complex or silane that any of our cycles doses is taken only in the pose in which it lands, even where a step makes it on the face. Some have a form that is lower by 0.2 to about 2 eV, so such a step can be far too slow. A larger ligand breaks down only by the one or two routes that a rough search with the learned potential PET-MAD found easiest, and takes H in one order. That choice matters: for one Ru precursor, adding other cycles' carbon fragments cut the growth 7 to 600 times, and the precursor's own deposition thousands of times.", "rates": "Harmonic transition-state theory, on the adsorbates' own modes less a saddle's lowest, with those under 50 cm⁻¹ raised to that, and ideal gases with their full entropy. There's no tunnelling, and equivalent paths count once. Diffusion and a molecule's landing in its adsorbed state are assumed to have no barrier. An atom joins or leaves a solid, with no barrier, as a bare adatom. On a flat face a lone one usually lies well above the solid, so the last ligand may leave more easily at a real step or island. A metal atom can also do so with one of the face's O, as at a kink, and in a further run with one halogen. Either can give etching, which may or may not be real. Where DFT's layers of a compound film's own elements, or of Al or Zn, gather into islands, atoms also pass straight between those and the solids, which can speed etching as well as growth, though a step's values are a lone adatom's. Other atoms first have to leave theirs.", "simulation": "Our own mean-field rate equations, with 15 sites a nm² and nothing fitted to measurements, ran from the clean face for up to 100 cycles. Residues can go on building up for thousands, so even a growth that isn't marked as still changing may later fall, or stop. By-products never return, one with a metal, Si or B but no C or H leaves no faster than its vapour pressure in that functional allows (where it isn't also a reactant, and the calculated solids and 100 Pa of O2 can make it up; RPBE's is often many powers of ten above the others', and can give false etching), and the face keeps its structure. In a cycle, residues stay on top and block the face, and a solid that their chemical potentials favour is only noted. The precursor was also run by itself, on the steps that all its cycles on this face share, and once more with its metal's carbides, nitrides, oxides and phosphides free to grow and one atomic layer of the film within reach. Any carbon of its own can also become graphite, with no barrier, in a third such run, and in no other. In those three its own O, and its N except on a nitride, are crowded as its other fragments are. No other solid has a surface of its own, so the model can miss the growth of an oxide that ends a real window. The cycles ended sooner only where they repeated exactly, or were very slow to integrate. Any others are marked as still changing if their deposit varied by over 5% plus 0.005 atoms a nm² in the last 30, unless they swing. A swing's mean can depend on the time steps. The metal and each calculated compound of the film's two elements can grow, with no barrier to nucleation or to mixing, though a bare metal atom reaches a compound only through its pure solid, and one atomic layer of the earlier film can react in each cycle, or in the whole of a reactant's run by itself. Many windows rest on that depth. Si or B that nothing takes up stays adsorbed, so its dose limits itself by assumption. Bare foreign adatoms that are under 1e-20 a site name no solid, unless the face also holds islands of them, or bare carbon chains.", "crowding": "A fragment's binding weakens as in DFT's layers of it, or of one with the same two or more atoms other than H, and steeply beyond the densest, which a small cell can make too sharp for a large ligand. Any other, and NH3, is raised by the layer's spreading pressure times its van der Waals footprint, and if it's volatile by at most its binding. Any attraction in DFT's layers is left out, unless single atoms gather into islands. A gas with a calculated vapour pressure counts as volatile above 1e-4 Pa, a sharp switch that can itself start or stop the growth. Only this cycle's own layers lend their curves, so another cycle on this face may crowd the same fragment differently. A molecule that may lie on top of the layer takes almost no room, so one that evaporates slowly can pile up past a layer. A metal complex's saddle is raised as its reactants are, and any other by the mean of its two sides. There are no hydrogen bonds between unlike species, so NH3 and H2O are hindered too much. In 5678 of our rev-vdW-DF2 calculations of a fragment or a saddle in a layer of another, made after this rule was chosen, the mean rise was 0.52 eV, and 0.80 eV by this rule, whose mean error was 0.50 eV (77% of the rises' mean size). 40% of those layers were of O, CO, Cl or F, and 75% on pure metals. A full layer can jam, since a step's products need their whole size in it, which can give a false lack of growth. Growth can be very sensitive to those sizes: making one residue 7% smaller cut one cycle's a hundredfold, and giving fragments that differ only in H their own sizes, in place of one, moved some onsets by over 200 K, in several functionals alike. The model also assumes that H crowds only H, that bare metal atoms crowd only each other, that a co-reactant's own O, N, halogen, Si, B, Al or Zn species crowd only each other (but for O beside a halide or oxide precursor), and that all the rest crowd each other. In DFT's layers those groups do crowd each other. The assumption stands in for a real layer's defects and for reactions on top of it, so the groups' amounts can add up to more than a real face holds. One further run has a single group. Where a layer was calculated in two cells, and its lone fragment binds more strongly in the wider one than in the narrower, that gain is left out, as is any smaller repulsion."}, "checks_against_measurements": ["This model missed our pass mark against published processes (70% of each outcome right, and temperatures within 50 K, better than guessing their median and 75% in order). So did an earlier version, whose cases guided its changes. It ran at its own doses, on flat faces, and is fitted to no case, but wasn't built blind to any. Growth counted, self-limited or not, at any temperature that the paper tried, unless one foreign solid stayed favoured. The figures are rev-vdW-DF2's. Its new cases are too few for a pass. Of 6 processes that grew the metal, it grew it in 3, but all of those are just old cases with one more dose. In 6 that grew an oxide or a nitride, it grew no metal, but nothing else either. For 7 precursors, its temperatures of decomposition were a mean 219 K from the published ones (42% of the absolute temperature; +162 K with its sign), or 120 K (23%; +40 K) if their carbon can become graphite, against 85 K for guessing their median. Many of the published ones are only upper bounds, and one is disputed. On the old cases, which are no test of the changes, it grew the metal in 19 of the 24 that did (RPBE in 4, and rev-vdW-DF2 in 2 if every adsorbate crowds every other), and wrongly in 3 of the 11 that didn't. It was off by 78 K (16%; +58 K) in 18 lowest reported temperatures of growth, against 47 K for guessing, and by 267 K (50%; +255 K) in 8 of decomposition, or 126 K (24%; +37 K) with graphite, against 86 K. Temperatures outside 50 to 650 °C count as those ends, and without graphite 9 of the 15 precursors didn't decompose below 650 °C. Most of the processes that grew the metal burn the ligands of Ru, Rh or Ir, and none confirms the model's growth from a chloride, or of a silicide or an aluminide.", "Against the tabulated enthalpies of 26 whole reactions of 12 precursors (halides, carbonyls and RuO₄), for each molecule of precursor, the mean absolute error was 1.57 eV (47% of the mean size) in rev-vdW-DF2, 1.59 (47%) in r²SCAN+rVV10, 1.94 (57%) in optB88-vdW and 1.76 (52%) in RPBE. Every one was too far uphill in every method, so the methods' spread doesn't show this error. VASP repeated three of them in all but RPBE, and was a further 0.05 to 0.36 eV uphill (2% to 13% of the error). In rev-vdW-DF2, 93 differences between them of over 0.3 eV (5.1 on average) were 15% off, and 95% had the right sign. So rev-vdW-DF2 missed our pass mark (0.5 eV and 15%). For 3 that burn two precursors' ligands, the mean absolute error was 5.53 eV (8.9% of the mean size) in rev-vdW-DF2, 4.46 (7.1%) in r²SCAN+rVV10, 5.67 (9.1%) in optB88-vdW and 4.88 (7.8%) in RPBE. So rev-vdW-DF2 missed our pass mark (the same).", "Against 15 barriers of small molecules on Ru, Rh, Ir and NiAl, derived from measurements (three are those of functionals that match molecular beams, one of them RPBE), the mean absolute error was 0.41 eV (46% of the mean size) in rev-vdW-DF2, 0.50 (55%) in r²SCAN+rVV10, 0.35 (39%) in optB88-vdW and 0.16 (18%) in RPBE. On average rev-vdW-DF2 put the 7 from the gas 0.56 eV (77%) too low, the 5 splittings on the surface 0.29 eV (31%) too low and the 3 recombinations 0.28 eV (22%) too high. In rev-vdW-DF2, 29 differences between them of over 0.2 eV (0.87 on average) were 58% off, and 86% had the right sign. So rev-vdW-DF2 missed our pass mark (0.2 eV and 25%, with differences under 50% off and 85% right in sign). RPBE met it. Trends between faces are barely tested. No measured case had a halogen, a precursor or a large ligand, or was on Mo or a silicide.", "Against 9 binding energies of H, O and small molecules on Ru, Rh and Ir, derived from measurements, the mean absolute error was 0.33 eV (29% of the mean size) in rev-vdW-DF2, 0.49 (43%) in r²SCAN+rVV10, 0.33 (29%) in optB88-vdW and 0.29 (25%) in RPBE. In rev-vdW-DF2, all of them were too strong. RPBE's error is mostly that of NH₃ and two alkanes, which it binds too weakly or not at all. In rev-vdW-DF2, 7 differences between them of over 0.2 eV (0.61 on average) were 25% off, and 100% had the right sign. So rev-vdW-DF2 missed our pass mark (0.2 eV and 25%, with differences under 50% off and 85% right in sign). Trends between faces are barely tested. No measured case had a halogen, a precursor or a large ligand, or was on Mo or a compound."], "this_network": {"fragments": 62, "steps": {"with a saddle": 75, "with an estimated top": 5}, "layers": 12}, "how_steps_are_given": "Each functional's list is the reaction energy and the barrier (electronic, in eV), and log10 of the rate constant per second at 200, 300 and 400 °C. All are for the bare face, and count from reactants that lie apart, so crowding changes them. A rate is the constant times each reactant's coverage, and a landing's is for one site at its dose's pressure. The bonds and the prefactor are rev-vdW-DF2's, and the prefactor goes with the electronic barrier at 300 °C. The lists of fastest steps rank only scissions, chosen transfers and desorption, and not additions or most other reverse steps, which may be faster.", "cycle": {"simulation": "rev-vdW-DF2's at 400 °C", "outcome": "no growth of RuSi, with solid C favoured", "route": "A closed route for one unit of film, which doesn't run at any useful rate. It's pieced together from the commonest steps in any of that simulation's cycles, with a preference for taking up a co-reactant and for ordinary by-products. It builds more of a large ligand than it takes up, by running that ligand's breakdown backwards. That is unlikely to be real, as the listed steps can make few other large molecules.", "net": {"reaction": "Ru(C6H6)(chd)(g) + SiH3CH3(g) → RuSi(s) + 13/6 C6H6(g) + 7/2 H2(g)", "electronic energy, and free energy at 200, 300 and 400 °C with each gas at 1 bar, in eV": {"rev-vdW-DF2": [-1.61, -4.13, -4.56, -4.99], "r²SCAN+rVV10": [-1.43, -3.95, -4.38, -4.81], "optB88-vdW": [-1.52, -4.03, -4.46, -4.9], "RPBE": [-1.7, -4.21, -4.64, -5.08]}, "agreement": "The functionals agree on the sign at 300 °C, where they differ by up to 0.26 eV, or 6% of its mean size.", "by_other_methods": {"about": "Enthalpy at 298 K, partly from measurement. The gases and the solid's free atoms are in each method, in Gaussians, with rev-vdW-DF2's vibrations. The atoms condense by their elements' measured enthalpies of sublimation (CRC Handbook, 2000), and a compound forms from its elements in rev-vdW-DF2. It has no spin–orbit coupling, whose lowering of a heavy atom would put deposition further downhill. No rate or simulation uses it. Against the tabulated enthalpies of 12 reductions of gaseous halides and oxides by H₂, the mean absolute error was 0.46 eV (20% of the mean size) in ωB97M-V, 0.55 (23%) in ωB97M(2) and 0.35 (15%) in CCSD(T). So ωB97M-V missed our pass mark (0.5 eV and 15%). On the 26 reactions by which the slabs' methods were checked, the mean absolute error was 0.72 eV (21% of the mean size) in ωB97M-V, 0.85 (25%) in ωB97M(2) and 0.32 (9.4%) in CCSD(T). On the 3 that burn ligands, the mean absolute error was 1.68 eV (2.7% of the mean size) in ωB97M-V, 1.68 (2.7%) in ωB97M(2) and 0.32 (2.1%) in CCSD(T) (on the 1 that gave a value). No scored case had Rh or Ir.", "enthalpy_at_25_°C_eV": {"CCSD(T)": -1.56, "ωB97M-V": -2.0, "ωB97M(2)": -1.09}}}, "doses": [{"dose": "Ru(C6H6)(chd)", "sum": "Ru(C6H6)(chd)(g) + Si* → RuSi(s) + C6H6(g) + cyclo[CCCHCHCHCH]* + 2 H2(g)", "steps": [{"step": "Ru(C6H6)(chd)(g) → Ru(C6H6)(chd)*", "rev-vdW-DF2": [-0.84, 0.0, 3.7, 3.7, 3.6], "r²SCAN+rVV10": [-1.0, 0.0, 3.7, 3.7, 3.6], "optB88-vdW": [-0.91, 0.0, 3.7, 3.7, 3.6], "RPBE": [0.45, 0.45, -6.2, -5.2, -4.4]}, {"step": "Ru(C6H6)(chd)* → Ru(cyclo[CCHCHCHCHCH])(chd)* + H*", "rev-vdW-DF2": [-1.32, 0.48, 8.1, 8.9, 9.4], "r²SCAN+rVV10": [-1.39, 0.49, 8.0, 8.7, 9.3], "optB88-vdW": [-1.26, 0.52, 7.6, 8.5, 9.0], "RPBE": [-0.32, 0.73, 5.4, 6.6, 7.5], "bonds_at_the_saddle": "C–H 1.46 Å", "log10_prefactor": 13.0}, {"step": "Ru(cyclo[CCHCHCHCHCH])(chd)* → Ru(chd)* + cyclo[CCHCHCHCHCH]*", "rev-vdW-DF2": [0.22, 0.87, 3.9, 5.6, 6.7], "r²SCAN+rVV10": [0.14, 0.92, 3.4, 5.1, 6.3], "optB88-vdW": [0.18, 0.76, 5.1, 6.5, 7.5], "RPBE": [-0.03, 0.56, 7.3, 8.3, 9.1], "bonds_at_the_saddle": "Ru–C 2.48 Å", "log10_prefactor": 13.2}, {"step": "Ru(chd)* → Ru(cyclo[CH2CHCHCHCHCH])* + H*", "rev-vdW-DF2": [0.09, 0.43, 9.7, 10.3, 10.8], "r²SCAN+rVV10": [0.08, 0.42, 9.9, 10.5, 10.9], "optB88-vdW": [0.16, 0.53, 8.6, 9.4, 10.0], "RPBE": [0.2, 0.48, 9.2, 9.9, 10.4], "bonds_at_the_saddle": "C–H 1.46 Å", "log10_prefactor": 14.1}, {"step": "Ru(cyclo[CH2CHCHCHCHCH])* → Ru* + cyclo[CH2CHCHCHCHCH]*", "note": "Its top is the highest of several saddles.", "rev-vdW-DF2": [1.1, 1.92, -8.0, -4.5, -2.1], "r²SCAN+rVV10": [1.04, 1.97, -8.5, -4.9, -2.4], "optB88-vdW": [1.13, 1.77, -6.4, -3.2, -1.0], "RPBE": [1.6, 2.35, -12.5, -8.3, -5.3], "bonds_at_the_saddle": "Ru–C 2.33 Å", "log10_prefactor": 12.4}, {"step": "cyclo[CH2CHCHCHCHCH]* → C6H6* + H*", "rev-vdW-DF2": [-0.01, 0.78, 7.3, 8.5, 9.3], "r²SCAN+rVV10": [-0.01, 0.85, 6.5, 7.8, 8.8], "optB88-vdW": [-0.03, 0.76, 7.4, 8.6, 9.5], "RPBE": [-0.05, 0.71, 8.0, 9.1, 9.9], "bonds_at_the_saddle": "C–H 1.46 Å", "log10_prefactor": 15.3}, {"step": "C6H6* → C6H6(g)", "rev-vdW-DF2": [0.74, 0.74, 9.3, 10.6, 11.4], "r²SCAN+rVV10": [0.82, 0.82, 8.5, 9.9, 10.8], "optB88-vdW": [0.64, 0.64, 10.4, 11.5, 12.2], "RPBE": [-0.68, 0.0, 13.0, 13.1, 13.1], "log10_prefactor": 17.1}, {"step": "cyclo[CCHCHCHCHCH]* → cyclo[CCCHCHCHCH]* + H*", "rev-vdW-DF2": [0.55, 0.93, 4.7, 6.3, 7.4], "r²SCAN+rVV10": [0.63, 1.01, 3.9, 5.6, 6.8], "optB88-vdW": [0.55, 0.96, 4.4, 6.0, 7.1], "RPBE": [0.35, 0.74, 6.7, 7.9, 8.7], "bonds_at_the_saddle": "C–H 1.69 Å", "log10_prefactor": 14.4}, {"step": "2 H* → H2*", "times": "2", "rev-vdW-DF2": [0.1, 0.2, 10.9, 11.2, 11.5], "r²SCAN+rVV10": [0.07, 0.17, 11.2, 11.5, 11.7], "optB88-vdW": [0.12, 0.24, 10.4, 10.8, 11.2], "RPBE": [0.05, 0.16, 11.3, 11.6, 11.8], "bonds_at_the_saddle": "H–H 1.32 Å", "log10_prefactor": 12.9}, {"step": "H2* → H2(g)", "times": "2", "rev-vdW-DF2": [0.35, 0.35, 11.5, 12.1, 12.4], "r²SCAN+rVV10": [0.48, 0.48, 10.1, 10.9, 11.4], "optB88-vdW": [0.26, 0.26, 12.5, 12.8, 13.1], "RPBE": [0.13, 0.13, 13.0, 13.1, 13.1], "log10_prefactor": 15.1}, {"step": "Ru* → Ru(s)", "reaction_energy_eV": {"rev-vdW-DF2": -1.86, "r²SCAN+rVV10": -1.65, "optB88-vdW": -1.77, "RPBE": -1.63}}, {"step": "Ru(s) + Si* → RuSi(s)", "reaction_energy_eV": {"rev-vdW-DF2": -1.31, "r²SCAN+rVV10": -1.58, "optB88-vdW": -1.2, "RPBE": -1.47}}]}, {"dose": "SiH3CH3", "sum": "cyclo[CCCHCHCHCH]* + SiH3CH3(g) → 7/6 C6H6(g) + 3/2 H2(g) + Si*", "steps": [{"step": "SiH3CH3(g) → SiH3CH3*", "rev-vdW-DF2": [-1.65, 0.0, 5.1, 5.0, 5.0], "r²SCAN+rVV10": [-1.86, 0.0, 5.1, 5.0, 5.0], "optB88-vdW": [-1.47, 0.0, 5.1, 5.0, 5.0], "RPBE": [-0.89, 0.0, 5.1, 5.0, 5.0]}, {"step": "SiH3CH3* → SiH2CH3* + H*, with no saddle by assumption", "note": "Many starts of SiH3CH3* fell apart as they relaxed on the learned potential PET-MAD, so the simulation lets it split and rejoin with no saddle, beside any path that has one. DFT didn't test that.", "reaction_energy_eV": {"rev-vdW-DF2": 0.02, "r²SCAN+rVV10": 0.06, "optB88-vdW": -0.01, "RPBE": 0.04}}, {"step": "SiH2CH3* → SiHCH3* + H*", "rev-vdW-DF2": [0.23, 0.56, 8.3, 9.2, 9.9], "r²SCAN+rVV10": [0.17, 0.54, 8.5, 9.4, 10.0], "optB88-vdW": [0.32, 0.68, 7.0, 8.1, 9.0], "RPBE": [0.3, 0.66, 7.2, 8.3, 9.1], "bonds_at_the_saddle": "Si–H 3.38 Å", "log10_prefactor": 14.1}, {"step": "SiHCH3* → SiCH3* + H*", "rev-vdW-DF2": [0.04, 0.36, 10.5, 11.1, 11.6], "r²SCAN+rVV10": [0.08, 0.45, 9.6, 10.3, 10.9], "optB88-vdW": [0.04, 0.39, 10.3, 10.9, 11.4], "RPBE": [0.04, 0.39, 10.3, 10.9, 11.4], "bonds_at_the_saddle": "Si–H 3.44 Å", "log10_prefactor": 14.3}, {"step": "SiCH3* → CH3* + Si*", "rev-vdW-DF2": [0.99, 1.44, -3.1, -0.5, 1.4], "r²SCAN+rVV10": [1.19, 1.65, -5.4, -2.4, -0.2], "optB88-vdW": [0.97, 1.41, -2.8, -0.2, 1.6], "RPBE": [1.68, -5.7, -2.6, -0.4], "bonds_at_the_saddle": "C–Si 2.91 Å", "log10_prefactor": 12.2}, {"step": "CH3* → CH2* + H*", "rev-vdW-DF2": [0.42, 0.7, 5.7, 6.7, 7.5], "r²SCAN+rVV10": [0.35, 0.63, 6.4, 7.3, 8.0], "optB88-vdW": [0.51, 0.82, 4.4, 5.6, 6.5], "RPBE": [0.71, 0.94, 3.1, 4.6, 5.6], "bonds_at_the_saddle": "C–H 1.61 Å", "log10_prefactor": 12.9}, {"step": "CH2* → CH* + H*", "rev-vdW-DF2": [0.05, 0.24, 11.1, 11.5, 11.7], "r²SCAN+rVV10": [0.11, 0.29, 10.6, 11.0, 11.3], "optB88-vdW": [0.05, 0.27, 10.8, 11.2, 11.5], "RPBE": [0.11, 0.28, 10.7, 11.2, 11.5], "bonds_at_the_saddle": "C–H 1.60 Å", "log10_prefactor": 13.6}, {"step": "CH* → C* + H*", "times": "2/3", "rev-vdW-DF2": [0.42, 1.08, 3.0, 4.8, 6.1], "r²SCAN+rVV10": [0.34, 1.17, 2.0, 4.0, 5.4], "optB88-vdW": [0.44, 1.0, 3.9, 5.5, 6.7], "RPBE": [0.61, 1.19, 1.8, 3.8, 5.2], "bonds_at_the_saddle": "C–H 1.75 Å", "log10_prefactor": 14.3}, {"step": "2 C* → C2*", "times": "1/3", "note": "Its top isn't a converged saddle, but is held where a learned potential's was.", "rev-vdW-DF2": [-0.04, 0.5, 2.7, 4.3], "r²SCAN+rVV10": [0.17, 1.46, -2.1, 0.6, 2.5], "optB88-vdW": [-0.14, 1.2, 0.7, 2.9, 4.4], "RPBE": [-0.55, 1.02, 2.6, 4.4, 5.7], "log10_prefactor": 13.4}, {"step": "C2* + H* → CHC*", "times": "1/3", "rev-vdW-DF2": [-0.86, 0.71, 5.2, 6.5, 7.4], "r²SCAN+rVV10": [-0.96, 0.75, 4.8, 6.1, 7.1], "optB88-vdW": [-0.74, 0.66, 5.7, 6.9, 7.7], "RPBE": [-0.86, 0.74, 4.8, 6.2, 7.1], "bonds_at_the_saddle": "C–H 1.50 Å", "log10_prefactor": 12.7}, {"step": "CHC* + CH* → CHCHC*", "times": "1/6", "rev-vdW-DF2": [-0.96, 0.54, 6.8, 7.8, 8.5], "r²SCAN+rVV10": [-0.94, 0.56, 6.6, 7.6, 8.3], "optB88-vdW": [-1.07, 0.54, 6.8, 7.8, 8.5], "RPBE": [-1.08, 0.56, 6.6, 7.6, 8.3], "bonds_at_the_saddle": "C–C 2.09 Å", "log10_prefactor": 12.5}, {"step": "CHCHC* + CH* → CHCHCHC*", "times": "1/6", "rev-vdW-DF2": [-0.31, 1.23, 0.2, 2.5, 4.1], "r²SCAN+rVV10": [-0.36, 1.24, 0.2, 2.5, 4.1], "optB88-vdW": [-0.23, 1.4, -1.5, 1.1, 2.9], "RPBE": [-0.34, 1.23, 0.3, 2.6, 4.2], "bonds_at_the_saddle": "C–C 2.14 Å", "log10_prefactor": 13.4}, {"step": "CHCHCHC* + CHC* → CCHCHCHCHC*", "times": "1/6", "rev-vdW-DF2": [-0.8, 0.58, 6.5, 7.6, 8.3], "r²SCAN+rVV10": [-0.71, 0.75, 4.7, 6.1, 7.1], "optB88-vdW": [-0.87, 0.42, 8.3, 9.0, 9.6], "RPBE": [-0.97, 0.43, 8.1, 8.9, 9.4], "bonds_at_the_saddle": "C–C 2.25 Å", "log10_prefactor": 12.7}, {"step": "CCHCHCHCHC* → cyclo[CCCHCHCHCH]*", "times": "1/6", "rev-vdW-DF2": [-0.52, 0.62, 7.1, 8.2, 9.1], "r²SCAN+rVV10": [-0.49, 0.62, 7.1, 8.2, 9.1], "optB88-vdW": [-0.64, 0.57, 7.7, 8.7, 9.5], "RPBE": [-1.04, 0.43, 9.2, 10.0, 10.5], "bonds_at_the_saddle": "C–C 2.04 Å", "log10_prefactor": 13.7}, {"step": "cyclo[CCCHCHCHCH]* + H* → cyclo[CCHCHCHCHCH]*", "times": "7/6", "rev-vdW-DF2": [-0.55, 0.37, 8.6, 9.3, 9.8], "r²SCAN+rVV10": [-0.63, 0.38, 8.6, 9.3, 9.8], "optB88-vdW": [-0.55, 0.41, 8.2, 9.0, 9.5], "RPBE": [-0.35, 0.39, 8.4, 9.1, 9.7], "bonds_at_the_saddle": "C–H 1.69 Å", "log10_prefactor": 12.6}, {"step": "cyclo[CCHCHCHCHCH]* + H* → C6H6*", "times": "7/6", "rev-vdW-DF2": [-0.36, 0.76, 5.3, 6.7, 7.7], "r²SCAN+rVV10": [-0.3, 0.88, 4.1, 5.7, 6.9], "optB88-vdW": [-0.34, 0.77, 5.3, 6.7, 7.7], "RPBE": [-0.38, 0.51, 8.0, 9.0, 9.7], "bonds_at_the_saddle": "C–H 1.76 Å", "log10_prefactor": 13.4}, {"step": "C6H6* → C6H6(g)", "times": "7/6", "values": "as above"}, {"step": "2 H* → H2*", "times": "3/2", "values": "as above"}, {"step": "H2* → H2(g)", "times": "3/2", "values": "as above"}]}]}, "competing_reactions": {"fastest_steps_of_each_reactant_and_ligand": {"Ru(C6H6)(chd)*": [{"step": "Ru(C6H6)(chd)* → Ru(C6H6)(chd)(g)", "rev-vdW-DF2": [0.84, 0.84, 9.1, 10.6, 11.5], "r²SCAN+rVV10": [1.0, 1.0, 7.5, 9.2, 10.4], "optB88-vdW": [0.91, 0.91, 8.3, 9.9, 11.0], "RPBE": [-0.45, 0.0, 13.0, 13.1, 13.1], "log10_prefactor": 18.0}, {"step": "Ru(C6H6)(chd)* → Ru(cyclo[CCHCHCHCHCH])(chd)* + H*", "values": "as above"}, {"step": "Ru(C6H6)(chd)* → Ru(cyclo[CH2CHCHCHCHCH])(C6H6)* + H*", "rev-vdW-DF2": [-0.71, 0.58, 7.6, 8.5, 9.2], "r²SCAN+rVV10": [-0.67, 0.62, 7.1, 8.1, 8.9], "optB88-vdW": [-0.46, 0.59, 7.5, 8.4, 9.1], "RPBE": [0.91, 0.91, 3.0, 4.5, 5.6], "bonds_at_the_saddle": "C–H 1.69 Å", "log10_prefactor": 13.6}], "SiH3CH3*": [{"step": "SiH3CH3* → SiH2CH3* + H*, with no saddle by assumption", "values": "as above"}, {"step": "SiH3CH3* → SiH2CH3* + H*", "rev-vdW-DF2": [0.02, 0.36, 10.0, 10.6, 11.1], "r²SCAN+rVV10": [0.06, 0.45, 9.1, 9.9, 10.4], "optB88-vdW": [-0.01, 0.36, 10.0, 10.6, 11.1], "RPBE": [0.04, 0.4, 9.5, 10.2, 10.7], "bonds_at_the_saddle": "Si–H 3.26 Å", "log10_prefactor": 13.8}, {"step": "SiH3CH3* → SiH3CH3(g)", "rev-vdW-DF2": [1.65, 1.65, -0.8, 2.2, 4.2], "r²SCAN+rVV10": [1.86, 1.86, -3.0, 0.4, 2.7], "optB88-vdW": [1.47, 1.47, 1.2, 3.8, 5.6], "RPBE": [0.89, 0.89, 7.3, 8.9, 10.0], "log10_prefactor": 16.7}], "chd*": [{"step": "chd* → cyclo[CH2CHCHCHCHCH]* + H*", "rev-vdW-DF2": [0.16, 0.89, 5.6, 7.0, 7.9], "r²SCAN+rVV10": [0.17, 0.97, 4.8, 6.3, 7.3], "optB88-vdW": [0.19, 0.91, 5.4, 6.8, 7.7], "RPBE": [0.33, 0.97, 4.8, 6.3, 7.3], "bonds_at_the_saddle": "C–H 1.65 Å", "log10_prefactor": 14.8}, {"step": "chd* → chd(g)", "rev-vdW-DF2": [1.53, 1.53, 2.6, 5.3, 7.1], "r²SCAN+rVV10": [1.67, 1.67, 1.2, 4.1, 6.1], "optB88-vdW": [1.41, 1.41, 3.9, 6.4, 8.1], "RPBE": [0.05, 0.05, 13.0, 13.1, 13.1], "log10_prefactor": 18.8}], "C6H6*": [{"step": "C6H6* → C6H6(g)", "values": "as above"}, {"step": "C6H6* → cyclo[CCHCHCHCHCH]* + H*", "rev-vdW-DF2": [0.36, 1.12, 3.2, 5.1, 6.4], "r²SCAN+rVV10": [0.3, 1.18, 2.6, 4.6, 6.0], "optB88-vdW": [0.34, 1.11, 3.4, 5.2, 6.5], "RPBE": [0.38, 0.89, 5.8, 7.2, 8.2], "bonds_at_the_saddle": "C–H 1.76 Å", "log10_prefactor": 15.0}]}, "the_precursor_alone": {"about": "One dose and purge of the precursor on the clean face at 400 °C, in rev-vdW-DF2's simulation.", "gases_given_off_less_taken_up_per_nm2": {"H2(g)": 2.6, "Ru(C6H6)(chd)(g)": -1.5, "C6H6(g)": 0.75}, "left_on_each_nm2": {"cyclo[CCCHCHCHCH]*": 1.2, "Ru(cyclo[CH2CHCHCHCHCH])*": 0.84, "CCHCHCHC*": 0.19, "C2*": 0.1}, "one_of_its_routes": "Ru(C6H6)(chd)(g) → Ru(cyclo[CH2CHCHCHCHCH])* + cyclo[CCCHCHCHCH]* + 3/2 H2(g)", "steps": [{"step": "Ru(C6H6)(chd)(g) → Ru(C6H6)(chd)*", "values": "as above"}, {"step": "Ru(C6H6)(chd)* → Ru(cyclo[CCHCHCHCHCH])(chd)* + H*", "values": "as above"}, {"step": "Ru(cyclo[CCHCHCHCHCH])(chd)* → Ru(chd)* + cyclo[CCHCHCHCHCH]*", "values": "as above"}, {"step": "Ru(chd)* → Ru(cyclo[CH2CHCHCHCHCH])* + H*", "values": "as above"}, {"step": "cyclo[CCHCHCHCHCH]* → cyclo[CCCHCHCHCH]* + H*", "values": "as above"}, {"step": "2 H* → H2*", "times": "3/2", "values": "as above"}, {"step": "H2* → H2(g)", "times": "3/2", "values": "as above"}]}, "by_thermodynamics": {"about": "Each reactant's most favourable overall reaction by itself or with the film, whatever its rate, among the calculated solids and this network's gases, by rev-vdW-DF2's free energy at 300 °C.", "Ru(C6H6)(chd)": {"reaction": "Ru(C6H6)(chd)(g) → Ru(s) + 17/2 C(s) + 7/2 CH4(g)", "electronic energy, and free energy at 200, 300 and 400 °C with each gas at 1 bar, in eV": {"rev-vdW-DF2": [-5.39, -7.0, -7.3, -7.58], "r²SCAN+rVV10": [-5.57, -7.17, -7.47, -7.75], "optB88-vdW": [-5.54, -7.15, -7.45, -7.73], "RPBE": [-4.44, -6.05, -6.35, -6.63]}, "agreement": "The functionals agree on the sign at 300 °C, where they differ by up to 1.12 eV, or 16% of its mean size."}, "SiH3CH3": {"reaction": "2 RuSi(s) + SiH3CH3(g) → Ru2Si3(s) + H2(g) + CH4(g)", "electronic energy, and free energy at 200, 300 and 400 °C with each gas at 1 bar, in eV": {"rev-vdW-DF2": [-1.07, -1.46, -1.54, -1.63], "r²SCAN+rVV10": [-0.93, -1.32, -1.41, -1.49], "optB88-vdW": [-1.06, -1.45, -1.53, -1.62], "RPBE": [-0.89, -1.28, -1.36, -1.45]}, "agreement": "The functionals agree on the sign at 300 °C, where they differ by up to 0.18 eV, or 12% of its mean size."}}, "decomposition_in_the_gas": {"method": "Single points in Gaussian bases in our DFT code, on PBE0-D3(BJ) structures, for the single steps that a search with the learned potential OrbMol-v2 found likeliest. Saddles have transition-state theory's rates, and bonds that break without one a ceiling, from rejoining at every collision. The rates are for 10 Pa of the vapour in 100 Pa of N2, and are forward ones alone, so less is lost where the products rejoin. Surfaces, chains and routes of several steps aren't counted, and can be far faster. Against 5 measured rates of silanes' and aluminium alkyls' eliminations at high pressure, the rates were off by a mean factor of 18.1 in ωB97M-V, 19.8 in PBE0-D3(BJ) and 86.0 in r²SCAN-D4. As free-energy barriers, in ωB97M-V, 8 differences between them of over 0.2 eV (0.68 on average) were 29% off, and 100% had the right sign. So ωB97M-V missed our pass mark (tenfold, with differences under 50% off and 85% right in sign). No transition metal's rate was checked, nor the slowing at low pressure. These rates aren't in the simulation.", "Ru(C6H6)(chd)": {"fastest_at_400_°C": "Ru(C6H6)(chd) → Ru(chd) + C6H6", "doubts": ["A cyclic diene can pass its hydrogens to the metal and on to another ligand, or lose them as H2, in several steps, which the total lacks.", "Some of these results are doubtful; see the notes after them."], "log10 of a ceiling on the calculated channels' forward rate per second at 200, 300 and 400 °C": {"ωB97M-V": [-14.0, -8.3, -4.3], "PBE0-D3(BJ)": [-14.0, -8.3, -4.3], "r²SCAN-D4": [-15.0, -9.1, -5.0], "ωB97M(2)": [-20.2, -13.4, -8.6], "CCSD(T)": [-17.6, -11.3, -6.8]}, "notes_on_the_results": {"doubts": ["ωB97M-V's energy of Ru(C6H6)(chd) → Ru(chd) + C6H6 is 33 kJ/mol below CCSD(T)'s 338 (both electronic), so the main value is unsure.", "The energy of Ru(C6H6)(chd) → Ru(chd) + C6H6 by ωB97M(2) lies 47 kJ/mol outside the other functionals' 305 to 314 (all electronic). Either side may be wrong."]}}, "SiH3CH3": {"fastest_at_400_°C": "SiH3CH3 → SiHCH3 + H2", "doubts": ["This molecule is one of the check's. At 915 °C and high pressure, ωB97M-V's rate for single molecules is 1.8 times too slow."], "log10 of the calculated channels' forward rate per second at 200, 300 and 400 °C": {"ωB97M-V": [-14.1, -9.2, -5.7], "PBE0-D3(BJ)": [-12.9, -8.2, -4.9], "r²SCAN-D4": [-12.6, -7.9, -4.7], "ωB97M(2)": [-15.1, -10.0, -6.4], "CCSD(T)": [-14.6, -9.5, -6.0]}}}}, "simulated_growth": {"about": "Simulated every 25 °C. Growth is the metal's atoms a nm² in the last cycle, and counts from 0.15. It's unlimited, as in chemical vapour deposition, if it's over 30 or if a dose of the precursor by itself still deposits over a quarter as much after 200 to 1,900 s of it, on the shared steps, which lack any traps or routes that this cycle's add. That deposit may then still be changing, by tenfold or more. What one reactant deposits otherwise is named at about that share, and etching is a net loss of the metal. Such rates assume an endless supply of gas. Self-limited growth needn't be saturated, since the cycle may clear the residues that stop a reactant by itself. A window is where growth is self-limited, the metal's share of the deposit is within 9 at.% of the film's, the precursor doesn't go on depositing with its residues, and no foreign solid is named. One is named only if it's favoured at the end of every dose (in unlimited growth, of the precursor's), among the elements and the incomplete set of compounds, nearly all binary, that were calculated. The face also has to hold over one atom a nm² of each of its foreign elements, even if only in whole ligands, so a solid may be favoured within a window too. Of several, the one that gains most for each of its atoms is named, though another may be more stable. All four functionals put every checked deposition from a halide, a carbonyl or RuO4 too far uphill, by about half of its enthalpy's mean size, so a lack of growth, or etching, may be false even where they agree.", "doubt": "Any metal from the precursor by itself grows at this compound face's rates, though it would soon cover the face, so such growth may be false. The precursor's carbon has no sink in the model's main runs, so any that stays shuts the face, and limits the growth by assumption. A lack of deposition by the precursor alone, or a window's upper end, is therefore no sign that it's stable. In the other limit, if its carbon can also become graphite with no barrier, which may be too easy, the precursor alone first goes on depositing at 425 °C in rev-vdW-DF2. Only bare C atoms and chains become graphite, so any other fragments can jam the face, and delay that by over 100 K.", "rev-vdW-DF2": {"outcomes": {"50 to 300 °C": "no growth of RuSi, with solid C favoured", "325 to 350 °C": "no growth of RuSi, with solid SiC favoured", "375 to 650 °C": "no growth of RuSi, with solid C favoured"}, "°C": [100, 150, 200, 250, 300, 350, 400], "Ru in a cycle": [0, 0, 0, 0, 0, 0, 0], "Si in a cycle": [0.0053, 0, 0, 0, 0, 0.0075, 0.0074], "Ru from the precursor alone, with no sink for its carbon": [0, 0, 0, 0, 0, 0, 0.024], "Ru from the precursor alone, if its residues can form solids, and its carbon graphite, with no barrier": [0, 0, 0, 0, 0, 0.0051, 0.069], "C left in broken ligands by its first dose": [8.5, 6.5, 6.3, 6.1, 6.5, 8.5, 8.7], "at_400_°C_where_the_cycles_give_no_growth": {"left_on_each_nm2": {"Si*": 14, "CCHCHCHC*": 2.0, "cyclo[CCCHCHCHCH]*": 0.83, "C2*": 0.52}, "most_limiting_step": "None was found within a few cycles, but making CHC* + H* → C2H2* ten times faster both ways helps later. Over the last 20 of 200 more cycles the mean growth is 0.0047 with that haste, and 0.003 without. No other step was followed so long."}}, "r²SCAN+rVV10": {"outcomes": {"50 to 175 °C": "no growth of RuSi, with solid C favoured", "200 to 450 °C": "no growth of RuSi, with solid SiC favoured", "475 to 500 °C": "no growth of RuSi, with solid C favoured", "525 to 650 °C": "unlimited growth, off the film's composition, with solid C favoured; the precursor by itself deposits more if its residues can form RuC (which is unstable to its elements at 300 °C, and so stands for an impure film)"}, "°C": [100, 150, 200, 250, 300, 350, 400], "Ru in a cycle": [0, 0, 0, 0, 0, 0, 0.0076], "Si in a cycle": [0, 0, 0, 0, 0, 0.0067, 0.011], "Ru from the precursor alone, with no sink for its carbon": [0, 0, 0, 0, 0, 0, 0.025], "Ru from the precursor alone, if its residues can form solids, and its carbon graphite, with no barrier": [0, 0, 0, 0, 0, 0, 0.038], "C left in broken ligands by its first dose": [9.8, 9.2, 6.7, 6.6, 6.4, 6.4, 7.0], "at_400_°C_where_the_cycles_give_no_growth": {"left_on_each_nm2": {"Si*": 14, "CCHCHCHC*": 1.8, "cyclo[CCCHCHCHCH]*": 1.1, "C2*": 0.074}, "most_limiting_step": "None was found within a few cycles, but making cyclo[CCHCHCHCHCH]* + H* → C6H6* ten times faster both ways helps later. Over the last 20 of 200 more cycles the mean growth is 0.17 with that haste, and 0.0034 without. No other step was followed so long."}}, "optB88-vdW": {"outcomes": {"50 to 250 °C": "no growth of RuSi, with solid C favoured", "275 to 300 °C": "no growth of RuSi, with solid SiC favoured", "325 to 650 °C": "no growth of RuSi, with solid C favoured"}, "°C": [100, 150, 200, 250, 300, 350, 400], "Ru in a cycle": [0, 0, 0, 0, 0, 0, 0], "Si in a cycle": [0.011, 0, 0, 0, 0, 0, 0], "Ru from the precursor alone, with no sink for its carbon": [0, 0, 0, 0, 0.0091, 0.015, 0], "Ru from the precursor alone, if its residues can form solids, and its carbon graphite, with no barrier": [0, 0, 0, 0, 0.0091, 0.015, 0.029], "C left in broken ligands by its first dose": [6.3, 5.8, 5.6, 5.3, 5.4, 8.0, 8.7], "at_400_°C_where_the_cycles_give_no_growth": {"left_on_each_nm2": {"Si*": 14, "C2*": 2.3, "CCHCHCHC*": 1.6, "CHCHC*": 0.26}, "most_limiting_step": "None was found within a few cycles, but making CHC* + H* → C2H2* ten times faster both ways helps later. Over the last 20 of 200 more cycles the mean growth is 0.00083 with that haste, and 0.00028 without. No other step was followed so long."}}, "RPBE": {"outcomes": {"50 to 400 °C": "no growth of RuSi, with solid C favoured", "425 to 650 °C": "no growth of RuSi"}, "°C": [100, 150, 200, 250, 300, 350, 400], "Ru in a cycle": [0, 0, 0, 0, 0, 0, 0], "Si in a cycle": [0, 0, 0, 0, 0, 0, 0], "Ru from the precursor alone, with no sink for its carbon": [0, 0, 0, 0, 0, 0, 0], "Ru from the precursor alone, if its residues can form solids, and its carbon graphite, with no barrier": [0, 0, 0, 0, 0, 0, 0], "C left in broken ligands by its first dose": [0, 0, 0, 0, 0, 0, 0], "at_400_°C_where_the_cycles_give_no_growth": {"left_on_each_nm2": {"Si*": 14, "C2*": 0.49}}}, "rev-vdW-DF2, if every adsorbate crowds every other": {"50 °C": "no growth of RuSi", "75 to 225 °C": "no growth of RuSi, with solid C favoured", "250 to 300 °C": "no growth of RuSi, with solid SiC favoured", "325 °C": "no growth of RuSi, with solid C favoured", "350 to 400 °C": "no growth of RuSi", "425 to 500 °C": "no growth of RuSi, with solid C favoured", "525 to 575 °C": "no growth of RuSi, with solid C favoured; the precursor by itself deposits more if its residues can form RuC (which is unstable to its elements at 300 °C, and so stands for an impure film)", "600 to 650 °C": "no growth of RuSi; the precursor by itself deposits more if its residues can form RuC (which is unstable to its elements at 300 °C, and so stands for an impure film)"}}, "one_simulated_cycle": {"about": "Cycle 100 of rev-vdW-DF2's simulation at 400 °C, on each nm². Only the largest amounts are given.", "doses": [{"dose": "Ru(C6H6)(chd)", "gases_given_off_less_taken_up": {"H2(g)": 0.0087}, "left_after_its_purge": {"Si*": 14, "CCHCHCHC*": 2.0, "cyclo[CCCHCHCHCH]*": 0.83, "C2*": 0.52}, "change_in_solids": {}}, {"dose": "SiH3CH3", "gases_given_off_less_taken_up": {"H2(g)": 0.018, "C2H2(g)": 0.0075, "SiH3CH3(g)": -0.0074}, "left_after_its_purge": {"Si*": 14, "CCHCHCHC*": 2.0, "cyclo[CCCHCHCHCH]*": 0.83, "C2*": 0.52}, "change_in_solids": {}}], "atoms_still_piling_up_in_each_cycle": {"C": 0.011, "H": 0.0059}}, "simulated_window_up_to_400_°C": {"rev-vdW-DF2": "none", "r²SCAN+rVV10": "none", "optB88-vdW": "none", "RPBE": "none", "agreement": "No functional has one.", "rev-vdW-DF2, if every adsorbate crowds every other": "none"}}